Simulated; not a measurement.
{"title": "HCl breaking the last Hf–O back bond of (*O)HfF₃, on α-cristobalite SiO₂(101) with 4.9 single silanols per nm² (after 2 HF)", "sort": "cleavage of the last back bond", "process": "chemical etching, by neutral molecules or atoms in a vacuum, with no ions, light or solvent", "equation": "(*O)HfF₃ + HCl(g) → *OH + HfClF₃(g)", "notation": "A star marks an atom that is bound to the rest of the solid, a dot a dangling bond, and (g) one molecule or atom in the gas.", "surface": "α-cristobalite SiO₂(101) with 4.9 single silanols per nm². Hf took the place of the reacting Si atom. On the reacting Hf atom, F took the place of OH. The surface had already been through (*O)₃HfF + HF(g) → (*O)₂HfF₂···*OH. Then came (*O)₂HfF₂ + HF(g) → (*O)HfF₃ + *OH. Each earlier step gave the lowest such product that a search found, whatever its barrier. The reacting atom also has a dative bond to *OH, which the step's equation leaves out. The reacting atom also has a dative bond to *OH, which the step's equation leaves out.", "molecules": ["HCl, hydrogen chloride"], "series": [{"series": "A molecule breaks one of a surface atom's bonds (the proton's relay: none; the surface: α-cristobalite SiO₂(101) with 4.9 single silanols per nm²; the site: 1; the bond: to *O (a back bond); the atom's end groups: F₃; the atom's bonds to the solid: 1; the earlier steps: 2 × HF; the reacting element: Hf)", "what_changes": "the etchant", "here": "HCl"}, {"series": "A molecule breaks one of a surface atom's bonds (the etchant: HCl; the proton's relay: none; the surface: α-cristobalite SiO₂(101) with 4.9 single silanols per nm²; the site: 1; the bond: to *O (a back bond); the atom's end groups: F₃; the atom's bonds to the solid: 1; the earlier steps: 2 × HF)", "what_changes": "the reacting element", "here": "Hf"}, {"series": "A molecule breaks one of a surface atom's bonds (the etchant: HCl; the proton's relay: none; the surface: α-cristobalite SiO₂(101) with 4.9 single silanols per nm²; the site: 1; the atom's end groups at first: F; the reacting element: Hf; the kind of bond: one to the solid; the earlier steps' gas: HF)", "what_changes": "the number of earlier steps on that atom", "here": "2, (*O)HfF₃, bond to *O (a back bond)"}], "method": {"slab": "The slab was cut from the bulk crystal, with two sheets of tetrahedra. Its lowest layers are held at the bulk's places, and their cut bonds are capped with H. Its top was annealed with the learned potential PET-MAD-S 1.6, and r²SCAN+rVV10 then chose among several forms. For this record DFT relaxed all but the 40 held atoms of the slab's 115 (HfSi₃₁H₁₇O₆₃F₃), in a periodic cell of 12.86 by 12.86 Å at 99° (1.63 nm²) that is 25 Å high. The cell's sides and the held atoms' places were set beforehand, with our DFT code, another plane-wave PAW code.", "dft": "Plane-wave PAW DFT in VASP 6.6.1, with a cutoff of 500 eV, the Γ point alone, Gaussian smearing of 0.01 eV and a dipole correction. Each gas is one molecule in a box, at the same cutoff. The PAW datasets are VASP's Cl_h, F_GW_new, H_GW, Hf_sv_GW, O_GW_new and Si, whose projectors are applied in real space on slabs. Structures were converged on r²SCAN+rVV10's own forces, to 0.03 eV/Å unless a doubt says otherwise, by our optimiser, in which a learned potential only chooses the next point. Each energy is then a single point from a fresh start, with its total moment held at a whole number. Where a closed shell on a slab had orbitals that polarise easily, or a narrow gap, a start with opposed moments was tried too, and a triplet if that won, if the gap was narrow or, in r²SCAN+rVV10, if one atom had filled and empty levels close together. A molecule with a small gap was tried at other total moments. Other methods began from r²SCAN+rVV10's moments, and on a slab kept an open shell's total. The lowest state is given, and that search can miss a lower one. The values in HSE06-D3(BJ), rev-vdW-DF2 and RPBE are such single points on r²SCAN+rVV10's structures, and not those methods' own minima or saddles. RPBE has no dispersion term, so can put a state that dispersion binds, as it does a large adsorbed molecule, far too high. Short launches in RPBE start each run, seed its spins, and print the charges of r²SCAN+rVV10's orbitals, which they then hold still. Their energies and forces, of which VASP can warn, aren't used. HSE06's exact exchange is on VASP's coarser grid (PRECFOCK = Fast), which by an estimate puts about 1% of such cases off by 0.02 to 0.05 eV, or over 10% of a small value.", "search": "Paths were searched with the potential PET-MAD (PET-MAD-S 1.6, learned from r²SCAN without spin), with D3(BJ) added. From 1 choice of reacting atoms it relaxed 151 poses with the bonds half made, tried to climb from 3 of them to saddles, and drove the bonds from 16 other starts, and found 5 paths, repeats included. 4 of the lowest paths were then tried in DFT. The record gives one that runs downhill from the gas if there is one, and otherwise the lowest, preferring those without side reactions. Each saddle has a negative curvature in DFT, and was followed down on both sides. A lower path, or another reaction altogether, may exist. Any barrier between the gas and the path's start wasn't searched for in DFT. Beside those counts, a second search from 21 new starts, with another learned potential, offered DFT one further path. The lowest product was also sought by a second search, from new starts. Adsorbed forms were then sought again, by 268 relaxations on PET-MAD, this time also keeping those in which a proton passes to a base. DFT relaxed 1 of the new forms, which gave the adsorbed complex. That further search for adsorbed forms also began on O atoms within 5.8 Å of the reacting atom, as it did in only a few like steps.", "clusters": "A value “on a cluster” is the slab's in HSE06-D3(BJ), plus the named method's less HSE06-D3(BJ)'s on H14ClF3HfO5Si4, which is cut from each structure around the reacting atoms, with H on its 10 cut bonds. A gas is its own cluster. Those runs are PySCF's, all-electron and scalar-relativistic (X2C), with density fitting and no counterpoise correction. The functionals are in x2c-TZVPPall with added diffuse functions, and the VV10 and rVV10 terms are evaluated on densities that were converged without them. Whatever the cluster leaves out, such as most of a molecule's binding by dispersion, stays the hybrid's. As a test of the cut, the change from r²SCAN+rVV10 to HSE06-D3(BJ) in the reaction energy differs by 0.11 eV between cluster and slab, or 9% of that value. In six steps of deposition, ωB97M-V's values on a cluster lay a mean 0.07 eV (6%) from its values on the whole slab in our DFT code, mostly binding more, and 0.19 eV (25%) for one adsorption.", "zero_point_terms": "They are harmonic, from the vibrations of 14 atoms at and around the reacting bonds, with all the others held. DFT's are from central differences of 0.03 Å, which soften the turning of an X–H, so that a free H₂'s or HF's reads up to about 200i cm⁻¹. "}, "known_errors": ["Where 17 saddles from the same search were set against experiments, mostly for small molecules on silicon and metals, r²SCAN+rVV10's energy from the gas was off by 0.38 eV on average (70% of their mean size), and too low in 16. Against seven measured activation energies of eliminations from silanes, halodisilanes and germanes in the gas, r²SCAN+rVV10 with zero-point terms was off by 0.18 eV on average (8%), and missed our mark on the changes between like reactions (0.28 eV off, or about 100% of their mean size). On those molecules ωB97M-V (7%) and CCSD(T) (5%) met our marks. The highest step of one atom's removal didn't predict the measured activation energies of eight whole etches of Si and SiO₂, and missed our mark. Three of those, all by halogens or their atoms, had a stage for which no path to a stable product was found, and the other five were off by 0.8 eV on average (about 80%). These checks, and any counts of repeated searches, are from calculations in our DFT code, another code. The quickest 26 of 28 steps that were searched afresh in both codes had the same sort of outcome, though in one a search found only a part of the path. Their r²SCAN+rVV10 barriers and other energies differed by a mean 0.018 eV (under 2%), and by at most 0.05 eV but for two reaction energies (0.13 and 0.28 eV), whose searches probably found different products. The other 2 weren't compared.", "In a random 44 steps with a whole barrier, a harder search from another seed moved that by a mean 0.04 eV (3%), and lowered no highest saddle by over 0.05 eV, but in two it found only a barrier 0.3 or 0.5 eV (5 or 48%) higher. Of eight with a partial or stray path, it lowered one by 1.05 eV (75% of those barriers' mean). Of 11 with no barrier, it gave a saddle in one. ", "Energies are electronic ones, extrapolated to no smearing, with no zero-point, thermal or entropy terms and no spin–orbit coupling. They hold for this slab and coverage, and the slab's size wasn't varied for this case.", "A lower adsorbed form may still lie nearby. ", "A surface that earlier steps prepared may not be in its lowest form. "], "doubts": ["Some of these results are doubtful; see the notes after them."], "reacting_bonds": {"mechanism_searched": "The reacting Hf atom gains Cl, and the O atom from which it parts gains H.", "site_and_mechanism": "directly", "bonds_to_form": ["Hf81–Cl116", "O78–H117"], "bonds_to_break": ["Cl116–H117", "Hf81–O78"], "bonds_free_to_break_or_stay": ["Hf81–O57", "Hf81–O98"]}, "outcome": "One saddle was found on the path. After that the new bonds are made, but what leaves had to be dragged off, and fell back when it was let go, so the path's end is no minimum. The path's end lies 0.85 eV above the saddle, so the whole step needs more than its barrier. The step's largest rise is from intermediate 1 to the products apart.", "values": [{"quantity": "barrier, for a later part of the step", "definition": "The energy of the saddle less that of the adsorbed complex. The path itself starts 0.31 eV above the latter, and no barrier between those two was calculated.", "eV": {"r²SCAN+rVV10": 0.59, "HSE06-D3(BJ)": 0.77, "rev-vdW-DF2": 0.69, "RPBE": 1.03, "ωB97M-V on a cluster": 0.8}, "agreement": "The slab's 3 methods with dispersion span 0.18 eV, or 31% of r²SCAN+rVV10's value.", "zero_point_term_to_add_eV": {"r²SCAN+rVV10": -0.01}}, {"quantity": "saddle's energy from the gas, for a later part of the step", "definition": "The energy of the saddle less that of the reactants apart. It's negative where the saddle lies below the gas's level.", "eV": {"r²SCAN+rVV10": 0.15, "HSE06-D3(BJ)": 0.35, "rev-vdW-DF2": 0.26, "RPBE": 0.98, "ωB97M-V on a cluster": 0.4}, "agreement": "The slab's 3 methods with dispersion agree on the sign, and span 0.20 eV, or 133% of r²SCAN+rVV10's value. RPBE, without dispersion, has the same sign as r²SCAN+rVV10.", "zero_point_term_to_add_eV": {"r²SCAN+rVV10": 0.04}}, {"quantity": "largest rise", "definition": "Each method's own largest rise from one state to a later one, between the reactants and the products, among the states that it calculated. In r²SCAN+rVV10 it's from intermediate 1 to the products apart.", "eV": {"r²SCAN+rVV10": 1.6, "HSE06-D3(BJ)": 1.51, "rev-vdW-DF2": 1.3, "RPBE": 1.03, "ωB97M-V on a cluster": 1.72}, "agreement": "The slab's 3 methods with dispersion span 0.30 eV, or 19% of r²SCAN+rVV10's value.", "zero_point_term_to_add_eV": {"r²SCAN+rVV10": -0.06}}, {"quantity": "adsorption energy", "definition": "The energy of the adsorbed complex less that of the reactants apart. It's negative where the gas binds, before it reacts. Only places near the reacting sites were searched.", "eV": {"r²SCAN+rVV10": -0.44, "HSE06-D3(BJ)": -0.42, "rev-vdW-DF2": -0.42, "RPBE": -0.04, "ωB97M-V on a cluster": -0.4}, "agreement": "The slab's 3 methods with dispersion agree on the sign, and span 0.02 eV, or 5% of r²SCAN+rVV10's value. RPBE, without dispersion, has the same sign as r²SCAN+rVV10.", "zero_point_term_to_add_eV": {"r²SCAN+rVV10": 0.05}}, {"quantity": "reaction energy", "definition": "The energy of the products apart less that of the reactants apart. It's negative where the step releases energy. The surface after was relaxed from this path's end, and may not be in its lowest form.", "eV": {"r²SCAN+rVV10": 1.14, "HSE06-D3(BJ)": 1.09, "rev-vdW-DF2": 0.88, "RPBE": 0.05, "ωB97M-V on a cluster": 1.32}, "agreement": "The slab's 3 methods with dispersion agree on the sign, and span 0.26 eV, or 23% of r²SCAN+rVV10's value. RPBE, without dispersion, has the same sign as r²SCAN+rVV10.", "zero_point_term_to_add_eV": {"r²SCAN+rVV10": 0.09}}, {"quantity": "reaction energy to the lowest product found", "definition": "The same equation's energy, to the lowest product of a separate search over sites and conformers, which a learned potential proposed and DFT relaxed. No path to that product was calculated. This case's series take this value. Its route or site: directly. In it O57 is bonded to H113 and Si53; O78 is bonded to H117 and Si54; O98 is bonded to H102 and Si74; H117 is bonded to O78.", "eV": {"r²SCAN+rVV10": 1.04, "HSE06-D3(BJ)": 1.0, "rev-vdW-DF2": 0.79, "RPBE": -0.01}, "agreement": "The slab's 3 methods with dispersion agree on the sign, and span 0.25 eV, or 24% of r²SCAN+rVV10's value."}], "notes": ["The path was built on another form of the surface, to which the potential relaxed it. In DFT that lies 0.18 eV below the prepared one, whose place it takes as the reference.", "Where two minima follow each other on the path, the saddle between them wasn't located. They can differ in conformation or in bonding.", "No rate is given, since the barrier or the vibrations that were calculated don't support one."], "states": {"about": "All of these are r²SCAN+rVV10's, unless a key names another method. An atom's number is its place in the cell, and a bonded neighbour is any atom within about 1.3 times the sum of the covalent radii, which at a saddle can be a mere contact. Energies count from the surface before the step, with any arriving gas far away. An imaginary wavenumber is from DFT's curvature along a direction that the optimiser's model gave, so its size is roughly a lower limit. Stiff vibrations are the harmonic ones above 1300 cm⁻¹, of the atoms around the reacting bonds alone. A slab's gap and edges are those of the whole thin slab at its k-points, surface states and underside included, so they aren't the material's own. Where a molecule has no bound empty level, its LUMO is a state of its box. The dipole is the whole cell's, and is positive where its positive end is on top. Bader's charges are from VASP's smooth valence density, in basins that critic2 found, and in tests lay up to 0.23 e from those of our DFT code (about 6% of Si's, and 10% of H's). ", "in_order": [{"state": "the surface before the step", "is": "a minimum", "lengths_Å": {"Hf81–O78": 1.99, "Hf81–O57": 2.34, "Hf81–O98": 3.69}, "stiff_vibrations_per_cm": [3719, 3778], "bonded_neighbours_Å": {"O57": "H113 0.97, Si53 1.66, Hf81 2.34", "O78": "Si54 1.60, Hf81 1.99", "Hf81": "F111 1.91, F112 1.95, F114 1.97, O78 1.99, O85 2.27, O57 2.34", "O98": "H102 0.96, Si74 1.62"}, "bader_charges_e": {"O57": -1.48, "O78": -1.49, "Hf81": 2.75, "O98": -1.46}, "gap_eV": {"r²SCAN+rVV10": 6.59, "HSE06-D3(BJ)": 7.76}, "band_edges_from_the_vacuum_eV": {"r²SCAN+rVV10": {"highest_filled": -8.51, "lowest_empty": -1.92}, "HSE06-D3(BJ)": {"highest_filled": -9.44, "lowest_empty": -1.68}}, "dipole_e_Å": -0.5, "angles_deg": {"Hf81–O78–Si54": 153}}, {"state": "the arriving gas", "is": "a molecule of HCl", "lengths_Å": {"Cl116–H117": 1.28}, "stiff_vibrations_per_cm": [2979], "bonded_neighbours_Å": {"Cl116": "H117 1.28", "H117": "Cl116 1.28"}, "bader_charges_e": {"Cl116": -0.3, "H117": 0.3}, "homo_lumo_gap_eV": {"r²SCAN+rVV10": 7.79, "HSE06-D3(BJ)": 8.3}}, {"state": "the adsorbed complex", "is": "a minimum off the path, the lowest that was found with the gas whole, which may lie at another site", "energy_eV": -0.44, "lengths_Å": {"Cl116–H117": 1.35, "H117–O105": 1.57, "Cl116–H104": 2.23}, "stiff_vibrations_per_cm": [2037, 3688, 3707], "bonded_neighbours_Å": {"H104": "O100 0.97", "O105": "H108 0.98, Si82 1.65", "Cl116": "H117 1.35", "H117": "Cl116 1.35"}, "bader_charges_e": {"H104": 0.66, "O105": -1.45, "Cl116": -0.47, "H117": 0.46, "sum over the atoms from the gas": -0.01}, "gap_eV": {"r²SCAN+rVV10": 6.64, "HSE06-D3(BJ)": 7.78}, "dipole_e_Å": -0.58}, {"state": "the path's start", "is": "a minimum", "energy_eV": -0.13, "lengths_Å": {"Hf81–Cl116": 3.15, "O78–H117": 2.98, "Cl116–H117": 1.29, "Hf81–O78": 1.98, "Hf81–O57": 2.6, "Hf81–O98": 2.45}, "other_bonds_since_the_reactants": "Hf81–O85 parted"}, {"state": "the saddle", "is": "a saddle", "energy_eV": 0.15, "lengths_Å": {"Hf81–Cl116": 2.84, "O78–H117": 1.37, "Cl116–H117": 1.44, "Hf81–O78": 2.1, "Hf81–O57": 2.6, "Hf81–O98": 2.4}, "angles_deg": {"H117–Cl116–Hf81": 59, "O78–Hf81–Cl116": 65, "O57–Hf81–Cl116": 114, "O98–Hf81–Cl116": 106, "Cl116–H117–O78": 149, "Hf81–O78–H117": 86}, "imaginary_wavenumber_per_cm": 364, "stiff_vibrations_per_cm": [1441, 3469, 3768], "bonded_neighbours_Å": {"O57": "H113 0.98, Si53 1.65, Hf81 2.60", "O78": "Si54 1.63, Hf81 2.10", "Hf81": "F111 1.90, F114 1.92, F112 1.93, O78 2.10, O98 2.40, O57 2.60, Cl116 2.84", "O98": "H102 0.97, Si74 1.66, Hf81 2.40", "Cl116": "H117 1.44, Hf81 2.84", "H117": "Cl116 1.44"}, "bader_charges_e": {"O57": -1.5, "O78": -1.46, "Hf81": 2.73, "O98": -1.48, "Cl116": -0.53, "H117": 0.49}, "gap_eV": {"r²SCAN+rVV10": 6.17, "HSE06-D3(BJ)": 7.47}, "dipole_e_Å": -0.38, "other_bonds_since_the_reactants": "Hf81–O85 parted"}, {"state": "intermediate 1", "is": "a minimum", "energy_eV": -0.46, "lengths_Å": {"Hf81–Cl116": 2.43, "O78–H117": 1.0, "Cl116–H117": 3.58, "Hf81–O78": 2.3, "Hf81–O57": 3.7, "Hf81–O98": 2.31}, "stiff_vibrations_per_cm": [3037, 3714, 3733], "bonded_neighbours_Å": {"O57": "H113 0.97, Si53 1.62", "O78": "H117 1.00, Si54 1.67, Hf81 2.30", "Hf81": "F111 1.90, F114 1.93, F112 1.95, O78 2.30, O98 2.31, Cl116 2.43", "O98": "H102 0.97, Si74 1.68, Hf81 2.31", "Cl116": "Hf81 2.43", "H117": "O78 1.00"}, "bader_charges_e": {"O57": -1.5, "O78": -1.52, "Hf81": 2.71, "O98": -1.5, "Cl116": -0.67, "H117": 0.72}, "gap_eV": {"r²SCAN+rVV10": 6.14, "HSE06-D3(BJ)": 7.14}, "dipole_e_Å": -0.63, "other_bonds_since_the_reactants": "Hf81–O85 parted"}, {"state": "the path's end", "is": "no minimum, but the point to which the atoms were dragged", "energy_eV": 1.0, "lengths_Å": {"Hf81–Cl116": 2.32, "O78–H117": 0.97, "Cl116–H117": 7.05, "Hf81–O78": 5.47, "Hf81–O57": 6.26, "Hf81–O98": 4.64}, "other_bonds_since_the_reactants": "Hf81–O85 parted"}, {"state": "the surface after the step", "is": "a minimum", "lengths_Å": {"O78–H117": 0.97}, "stiff_vibrations_per_cm": [3519, 3761, 3835], "bonded_neighbours_Å": {"O57": "H113 0.97, Si53 1.64", "O78": "H117 0.97, Si54 1.61", "O98": "H102 0.96, Si74 1.63", "H117": "O78 0.97"}, "bader_charges_e": {"O57": -1.43, "O78": -1.53, "O98": -1.45, "H117": 0.72}, "gap_eV": {"r²SCAN+rVV10": 6.57, "HSE06-D3(BJ)": 7.64}, "band_edges_from_the_vacuum_eV": {"r²SCAN+rVV10": {"highest_filled": -8.14, "lowest_empty": -1.57}, "HSE06-D3(BJ)": {"highest_filled": -9.08, "lowest_empty": -1.44}}, "dipole_e_Å": -0.15}, {"state": "the leaving gas", "is": "a molecule of HfClF₃", "lengths_Å": {"Hf81–Cl116": 2.32}, "bonded_neighbours_Å": {"Hf81": "F111 1.88, F112 1.88, F114 1.88, Cl116 2.32", "Cl116": "Hf81 2.32"}, "bader_charges_e": {"Hf81": 2.62, "Cl116": -0.61}, "homo_lumo_gap_eV": {"r²SCAN+rVV10": 7.15, "HSE06-D3(BJ)": 8.18}}]}, "structures": {"about": "Positions in Å of the reacting groups and the atoms that hold them, with the vacuum along +z. The minima and saddles are r²SCAN+rVV10's. The slab is periodic in its plane, so two bonded atoms may be printed a cell apart.", "the path's start": "Si53 6.22 9.98 11.32; Si54 2.43 13.16 11.25; O57 5.16 11.18 11.74; Si74 1.19 10.63 12.20; O78 3.44 13.10 12.50; Hf81 4.03 11.89 13.96; O98 1.67 11.30 13.64; H102 1.40 10.88 14.47; F111 3.10 12.25 15.59; F112 3.97 9.95 14.03; H113 5.40 12.07 11.43; F114 5.82 11.95 14.67; Cl116 4.41 14.83 15.04; H117 4.72 15.39 13.92", "the saddle": "Si53 6.23 9.95 11.33; Si54 2.45 13.15 11.26; O57 5.17 11.13 11.79; Si74 1.21 10.59 12.21; O78 3.47 13.07 12.53; Hf81 4.01 11.71 14.04; O98 1.68 11.26 13.65; H102 1.40 10.85 14.48; F111 3.14 11.76 15.73; F112 3.96 9.79 13.98; H113 5.57 12.03 11.76; F114 5.83 11.73 14.66; Cl116 4.18 14.45 14.76; H117 3.83 14.06 13.42", "the surface after the step": "Si53 6.31 9.87 11.30; Si54 2.51 13.18 11.31; O57 5.31 11.11 11.68; Si74 1.20 10.62 12.39; O78 3.50 13.37 12.56; O98 1.28 11.29 13.87; H102 0.89 10.81 14.60; H113 4.82 11.49 10.94; H117 4.45 13.60 12.57"}, "notes_on_the_results": {"doubts": ["By the path's start F111 has already moved by over 1 Å, with Hf81–O98 formed, and Hf81–O85 parted. No saddle was located for that, and one may lie higher."]}, "run_times": ["search for the lowest product with the learned potential PET-MAD and D3(BJ), 4 runs (113 to 117 atoms): 410 to 612 s each on 16 vCPUs (AMD EPYC).", "relaxations with the learned potential PET-MAD and D3(BJ) (115 atoms): 1,030 s on 8 vCPUs (AMD EPYC).", "search for the step's paths with the learned potential PET-MAD and D3(BJ) (117 atoms): 4,648 s on 16 vCPUs (AMD EPYC).", "starts for a second search with the learned potential PET-MAD and D3(BJ) (117 atoms): 654 s on 8 vCPUs (AMD EPYC).", "searches for saddles and their ends with a learned potential, and not DFT (117 atoms): 161 s on one shared H100.", "single points on a second search's paths with the learned potential PET-MAD and D3(BJ) (117 atoms): 261 s on 4 vCPUs (AMD EPYC).", "first guesses at the step's saddles with the learned potential PET-MAD and D3(BJ) (117 atoms): 669 s on 16 vCPUs (AMD EPYC).", "relaxations with a learned potential, and not DFT (112 atoms): 39 s on one shared H100.", "checks of the proposed structures with the learned potential PET-MAD and D3(BJ) (117 atoms): 115 s on 8 vCPUs (AMD EPYC).", "search for adsorbed complexes with the learned potential PET-MAD and D3(BJ), 2 runs (117 atoms): 873 s each on 16 vCPUs (AMD EPYC).", "single points of a molecule or a capped cluster in HSE06-D3(BJ), ωB97M-V, r²SCAN+rVV10, in a triple-zeta basis, in PySCF, 4 runs (26 to 28 atoms): 419 to 457 s each on 16 vCPUs (AMD EPYC, Intel Xeon).", "single points of a molecule or a capped cluster in HSE06-D3(BJ), ωB97M-V, r²SCAN+rVV10, in a triple-zeta basis, in PySCF, 3 runs (2 to 23 atoms): 6 to 186 s each on 8 vCPUs (AMD EPYC, Intel Xeon)."]}